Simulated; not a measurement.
{"material": "amorphous As₁₃Ge₁₃Se₇₄", "family": "infrared chalcogenide glasses", "design": {"base": "Se", "second": "As", "second_percent": 13, "third": "Ge", "third_percent": 13, "fourth": null, "fourth_percent": 0}, "nominal_atomic_percent": {"As": 13.0, "Ge": 13.0, "Se": 74.0}, "method": "One cell of this glass, which learned potentials quenched from the melt and DFT then relaxed. One cell's values scatter about the glass's. The melts were cooled under a load, which was chosen to bring six trial glasses near their measured densities. So fast a quench leaves more disorder than a real glass has, and the composition may really crystallise or unmix. VASP then calculated the cells in r²SCAN+rVV10 at one k-point, without spin. A cell counts as relaxed if no force is over 0.15 eV/Å. A learned potential proposes how the ions follow a strain or a field, and directions in which it slides are pinned. That can leave one cell's modulus a fifth too high. The moduli are Voigt's averages, an upper bound. Neighbours are counted within 0.4 Å of the sum of their covalent radii but not across four-membered rings, and their means are over the atoms. The mean bond length averages each kind of bond's median. The formation energy is from the elements' crystals and molecules, whose runs had their own cutoff and k-meshes, with no correction. The electrons' responses are plain r²SCAN's. The spectrum is of independent electrons on a finer mesh, with the empty bands raised by HSE06's shift. Tauc's line is fitted where α is 100,000 to 400,000 per cm. The index is at 1550 nm, from that spectrum alone. The index leaves out the defects' absorption, below the Tauc gap or under 0.25 eV in r²SCAN. A nearly gapless cell's index can be a fifth from the others'.", "check_against_measurements": {"summary": "Against measurements on chalcogenide films and glasses, this method's mean error, and its root-mean-square error in a change, were: density 3% low and 4% (32 cases, and 1 with no value); Young's modulus 14% low and 20% (32 cases); index 7% high and 11% (18 cases); dielectric constant κ 4% high and 24% (8 cases, and 2 with no value); Tauc gap 22% low and 29% (27 cases). Over amorphous materials of all sorts, they were 1% high and 2% for 50 bond lengths, and 1% high and 13% for 53 coordination numbers. Between like materials the Tauc gap did no better than predicting no change. There were too few cases to judge dielectric constant κ. No formation energy or thermal conductivity was compared.", "properties": {"density": {"bar": "met", "least_change_taken_as_resolved": "10%"}, "Young's modulus": {"bar": "missed, with an error in a change of 20%, against a bar of 13% and 44% for predicting no change", "least_change_taken_as_resolved": "22%"}, "refractive index": {"bar": "missed, with an error in a change of 11%, against a bar of 3.5% and 22% for predicting no change", "least_change_taken_as_resolved": "13%"}, "mean bond length": {"bar": "missed, with an error in a change of 2.7% among films, against a bar of 2% and 22% for predicting no change", "least_change_taken_as_resolved": "4%"}, "mean coordination number": {"bar": "missed, with an error in a change of 13% (15% among films), against a bar of 10% and 69% for predicting no change", "least_change_taken_as_resolved": "17%"}}, "failed": {"Tauc gap, between like materials": "an error in a change of 29%, against a bar of 9% and 24% for predicting no change"}}, "atoms_in_the_cell": {"As": 12, "Ge": 13, "Se": 72}, "density_g_per_cm3": 4.263, "youngs_modulus_gpa": 12.522, "mean_coordination": 2.392, "mean_bond_length_angstrom": 2.393, "formation_energy_ev_per_atom": -0.071, "static_dielectric_constant": 10.157, "refractive_index": 2.647, "tauc_gap_ev": 1.774, "bulk_modulus_gpa": 10.934, "shear_modulus_gpa": 4.782, "electronic_dielectric_constant": 6.783, "hse06_gap_between_levels_at_gamma_ev": 1.867, "failures": [], "structure_from_the_learned_potential": {"cubic_cell_side_angstrom": 14.309, "positions_angstrom": {"As": [[6.875, 6.458, 5.707], [10.651, 11.907, 8.844], [9.99, 2.972, 4.435], [12.028, 6.19, 4.798], [5.545, 2.964, 12.028], [8.218, 11.013, 10.938], [10.216, 4.446, 0.911], [9.651, 2.594, 7.558], [2.774, 5.755, 2.028], [7.199, 0.92, 9.347], [11.992, 0.36, 2.449], [3.251, 13.844, 1.349]], "Ge": [[13.613, 10.473, 7.636], [1.353, 8.485, 9.394], [8.943, 9.479, 13.951], [6.055, 12.055, 8.147], [8.257, 6.217, 13.025], [14.19, 7.656, 2.484], [1.592, 2.632, 8.226], [4.624, 6.231, 12.659], [4.867, 4.647, 4.057], [13.099, 4.57, 9.055], [1.138, 9.793, 14.19], [13.511, 13.02, 0.192], [6.716, 9.329, 6.936]], "Se": [[11.407, 14.095, 0.169], [13.588, 10.965, 13.289], [11.549, 9.713, 8.523], [8.304, 4.006, 13.814], [4.056, 1.613, 10.601], [0.707, 1.994, 10.34], [12.242, 2.302, 5.074], [9.816, 2.376, 2.088], [0.242, 7.616, 0.15], [11.725, 12.74, 10.824], [3.93, 2.921, 8.609], [8.06, 7.535, 0.662], [10.315, 9.012, 12.042], [9.8, 5.394, 4.412], [6.25, 8.616, 4.758], [12.554, 5.995, 2.471], [2.906, 3.637, 3.274], [12.138, 13.311, 7.475], [4.867, 13.119, 5.006], [12.959, 11.842, 5.82], [8.397, 13.09, 2.79], [8.339, 1.834, 11.121], [1.978, 10.675, 10.136], [13.829, 3.92, 0.044], [0.522, 4.599, 7.409], [4.946, 13.919, 7.225], [14.098, 3.257, 3.976], [0.084, 2.378, 1.771], [6.498, 2.017, 5.654], [10.245, 13.808, 4.016], [4.852, 10.037, 8.233], [6.043, 0.994, 13.37], [10.362, 10.441, 1.253], [10.4, 6.641, 12.101], [9.779, 3.789, 9.666], [9.786, 12.328, 12.174], [3.261, 7.097, 9.306], [7.105, 10.748, 13.063], [2.913, 5.7, 11.15], [4.293, 4.162, 13.78], [4.655, 5.548, 6.221], [13.736, 12.903, 2.525], [7.961, 11.359, 6.905], [0.329, 12.051, 9.114], [5.017, 12.246, 1.603], [6.551, 12.859, 10.35], [8.695, 10.774, 2.856], [1.853, 7.222, 3.713], [0.653, 0.286, 13.43], [5.09, 6.35, 2.425], [11.261, 8.48, 4.656], [11.688, 3.482, 13.546], [4.926, 1.281, 1.104], [0.872, 0.662, 7.086], [13.901, 5.545, 11.088], [6.8, 3.313, 3.735], [11.093, 5.472, 8.285], [3.895, 10.248, 2.38], [12.722, 2.352, 9.842], [13.19, 9.489, 3.712], [7.359, 3.381, 7.381], [3.091, 9.584, 12.803], [7.63, 7.339, 7.827], [2.625, 13.346, 13.39], [0.701, 8.673, 7.104], [13.821, 7.848, 10.799], [1.672, 10.779, 2.017], [1.644, 0.56, 4.863], [4.314, 8.076, 14.161], [2.57, 12.709, 4.875], [6.619, 6.47, 11.354], [9.113, 0.302, 7.993]]}}, "structure_relaxed_by_dft": {"cubic_cell_side_angstrom": 14.314, "positions_angstrom": {"As": [[6.827, 6.441, 5.541], [10.688, 12.031, 8.893], [10.062, 2.756, 4.498], [12.043, 6.187, 4.932], [5.445, 2.939, 11.986], [8.247, 11.026, 10.931], [10.222, 4.449, 1.011], [9.645, 2.646, 7.563], [2.797, 5.888, 1.923], [7.193, 0.941, 9.416], [11.928, 0.421, 2.346], [3.25, 13.698, 1.237]], "Ge": [[13.721, 10.643, 7.705], [1.372, 8.535, 9.452], [8.901, 9.553, 14.002], [6.102, 12.072, 8.092], [8.292, 6.262, 13.126], [14.187, 7.647, 2.538], [1.547, 2.61, 8.211], [4.713, 6.25, 12.699], [4.812, 4.562, 3.981], [13.08, 4.583, 9.085], [1.101, 9.738, 14.21], [13.527, 13.011, 0.127], [6.727, 9.325, 6.873]], "Se": [[11.437, 14.132, 0.024], [13.585, 10.936, 13.27], [11.621, 9.863, 8.532], [8.271, 4.052, 13.961], [3.909, 1.55, 10.634], [0.596, 1.96, 10.299], [12.337, 1.999, 5.015], [9.747, 2.326, 2.115], [0.184, 7.566, 0.18], [11.711, 12.799, 10.932], [3.888, 2.877, 8.645], [8.014, 7.627, 0.729], [10.296, 9.053, 12.11], [9.87, 5.187, 4.581], [6.128, 8.63, 4.715], [12.694, 5.855, 2.634], [2.826, 3.69, 3.106], [12.218, 13.486, 7.583], [4.995, 13.119, 4.915], [13.03, 12.039, 5.918], [8.278, 13.183, 2.857], [8.271, 1.902, 11.185], [2.051, 10.721, 10.21], [13.851, 3.859, 0.096], [0.44, 4.555, 7.359], [5.053, 13.945, 7.143], [14.162, 3.068, 3.96], [0.087, 2.211, 1.74], [6.555, 1.984, 5.544], [10.198, 13.854, 4.009], [4.912, 10.04, 8.236], [6.126, 1.04, 13.361], [10.277, 10.561, 1.316], [10.486, 6.687, 12.338], [9.716, 4.007, 9.6], [9.734, 12.364, 12.225], [3.198, 7.041, 9.284], [7.087, 10.815, 13.051], [2.982, 5.721, 11.212], [4.378, 4.175, 13.847], [4.653, 5.481, 6.155], [13.701, 12.98, 2.473], [8.012, 11.329, 6.873], [0.363, 12.136, 9.311], [4.998, 12.079, 1.563], [6.544, 12.881, 10.308], [8.588, 10.858, 2.922], [1.943, 7.341, 3.666], [0.731, 0.235, 13.373], [5.137, 6.318, 2.396], [11.143, 8.403, 4.504], [11.679, 3.489, 13.627], [4.897, 1.169, 1.047], [0.938, 0.637, 6.999], [13.951, 5.55, 11.092], [6.757, 3.277, 3.588], [11.076, 5.617, 8.372], [3.794, 10.166, 2.454], [12.613, 2.36, 9.794], [13.154, 9.414, 3.841], [7.352, 3.412, 7.255], [3.081, 9.542, 12.849], [7.663, 7.285, 7.642], [2.656, 13.222, 13.265], [0.778, 8.822, 7.152], [13.761, 7.841, 10.72], [1.595, 10.773, 2.016], [1.718, 0.516, 4.768], [4.343, 8.077, 14.232], [2.689, 12.7, 4.821], [6.713, 6.509, 11.394], [9.129, 0.356, 8.049]]}}, "run_times": ["melt and quench on a learned NEP in LAMMPS, and an anneal on PET-MAD-S 1.6, 6 runs (97 to 103 atoms): 1,355 to 1,510 s each on 4 vCPUs (AMD EPYC).", "r²SCAN+rVV10 relaxation in VASP, 6 runs (97 to 103 atoms): 477 to 3,151 s each on 16 vCPUs (AMD EPYC, Intel Xeon).", "r²SCAN response to a field in VASP, 4 runs (97 to 103 atoms): 1,748 to 3,655 s each on 16 vCPUs (AMD EPYC).", "r²SCAN+rVV10 force constants in VASP, 4 runs (97 to 103 atoms): 360 to 861 s each on 16 vCPUs (AMD EPYC, Intel Xeon).", "r²SCAN+rVV10 elastic constants in VASP, 6 runs (97 to 103 atoms): 619 to 3,198 s each on 16 vCPUs (AMD EPYC, Intel Xeon).", "HSE06 levels in VASP, 4 runs (97 to 103 atoms): 188 to 339 s each on 16 vCPUs (AMD EPYC).", "r²SCAN optical spectrum in VASP, 4 runs (97 to 103 atoms): 349 to 717 s each on 16 vCPUs (AMD EPYC, Intel Xeon)."]}